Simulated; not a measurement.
{"formula": "C6H13Cl2NO", "space_group": "P-1", "property": "refractive index and optical absorption", "method": {"name": "r²SCAN+rVV10 by independent particles, moved to HSE06's gap, without excitons, local fields, phonons or spin–orbit coupling", "program": "dft", "known_error": "In our tests on three crystals of molecules or rare-gas atoms the refractive index was 6 to 9% too high, partly because their relaxed cells are denser than the measured ones."}, "notes": ["The onsets rest on HSE06's gap, which is too narrow in such crystals, and leave out excitons, which lower a real edge and so take back much of that error, or reverse it. In our two tests, that gap lay 0.3 and 0.4 eV above the measured edge of absorption.", "Coordinates of k are in the reciprocal axes of the conventional cell.", "The remaining notes are on the crystal's structure and ground state.", "In a crystal of molecules, the gap in r²SCAN+rVV10 was typically 35 to 45% narrower than by G₀W₀ in our tests."], "values": {"refractive_index_at_long_wavelengths": 1.61, "electronic_permittivity": 2.61, "refractive_index_at_589_nm": 1.63, "refractive_index_at_589_nm_by_polarisation": {"at 5° from b": 1.6, "at 28° from a": 1.62, "at 35° from c": 1.66}, "birefringence_at_long_wavelengths": 0.059, "birefringence_at_589_nm": 0.062, "abbe_number": 63, "onset_of_direct_absorption_at_1_per_μm_eV": 6.6, "onset_above_band_gap_eV": 0.2, "onset_of_direct_absorption_at_10_per_μm_eV": 7.74, "direct_absorption_at_589_nm_per_μm": 0, "efficiency_of_an_ideal_solar_cell_0.5_μm_thick_by_direct_absorption_percent": 0.0}, "structure": {"cell": {"a": 6.906, "b": 7.979, "c": 8.539, "alpha": 64.02, "beta": 84.91, "gamma": 85.1}, "sites": [["C", "2i", 0.1748, 0.2686, 0.4638], ["C", "2i", 0.1951, 0.4401, 0.1463], ["C", "2i", 0.2007, 0.0911, 0.2866], ["C", "2i", 0.2454, 0.4397, 0.4705], ["C", "2i", 0.2615, 0.6046, 0.1669], ["C", "2i", 0.3193, 0.0537, 0.1471], ["H", "2i", 0.0163, 0.2725, 0.4642], ["H", "2i", 0.0366, 0.4432, 0.1465], ["H", "2i", 0.0443, 0.1029, 0.2703], ["H", "2i", 0.186, 0.4496, 0.5887], ["H", "2i", 0.2328, 0.9751, 0.4128], ["H", "2i", 0.2085, 0.7327, 0.0602], ["H", "2i", 0.2273, 0.1406, 0.5716], ["H", "2i", 0.2607, 0.439, 0.026], ["H", "2i", 0.3241, 0.9047, 0.1842], ["H", "2i", 0.4088, 0.2567, 0.2981], ["H", "2i", 0.405, 0.4285, 0.4705], ["H", "2i", 0.4215, 0.6006, 0.162], ["H", "2i", 0.4674, 0.0992, 0.1296], ["O", "2i", 0.1843, 0.6068, 0.3263], ["N", "2i", 0.2548, 0.2628, 0.2973], ["Cl", "2i", 0.2168, 0.1645, 0.935], ["Cl", "2i", 0.3048, 0.7478, 0.7115]], "relaxed_in": "r²SCAN+rVV10", "starting_structure": "a measured one from the Crystallography Open Database"}, "ground_state": {"method": "r²SCAN+rVV10", "program": "dft", "energy_above_hull_meV_per_atom": 175, "magnetic_order": "none"}, "notes_on_the_results": {"notes": ["Every transition is moved up by 1.15 eV, which makes the least direct gap 6.54 eV, as in HSE06. The band gap in HSE06 is 6.40 eV, and without phonons nothing is absorbed between the two.", "The transition across r²SCAN+rVV10's least direct gap, at a point near k = (−0.44, 0.18, 0.49), is weak: its Kane energy 2|p|²/m is 0.02 eV, as a mean over polarisations. The first transition at that point whose mean Kane energy is 1 eV or more lies 1.38 eV higher.", "Some polarisation reaches 1 per μm at 6.57 eV, and at 6.68 eV all of them do, a spread of 0.11 eV. The first polarisation lies at 15° from c and the last at 54° from b, 75° apart.", "Up to 14 eV, the mean ε₂, smoothed by 0.1 eV, has peaks of 0.34 at 6.9 eV, 2.5 at 10.2 eV and 3.6 at 12.2 eV."]}, "run_times": {"this_property": ["HSE06 single point with band energies (46 atoms, 18 k-points, bands at 8 k-points): 22 s on 16 vCPUs (AMD EPYC).", "r²SCAN+rVV10 single point with independent-particle optics (46 atoms, 48 k-points, 168 bands, k·p interpolation between the k-points): 61 s on 16 vCPUs (Intel Xeon).", "r²SCAN+rVV10 single point with independent-particle optics (46 atoms, 48 k-points, 1 k-point for the optics, 73 empty bands): 20 s on 16 vCPUs (AMD EPYC).", "Together these used 27 vCPU-minutes."]}}